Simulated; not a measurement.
{"formula": "ScVO3", "space_group": "R-3", "property": "relaxed structure and formation energy", "method": {"name": "r²SCAN+U (U = 1 eV on V)", "program": "dft", "known_error": "On oxides and halides with a U in our tests, it missed measured formation enthalpies by 0.03 eV per atom and volumes by 1% on average. Its competing phases and elements may have used any of our builds. Put on one zero, their energies agreed within 0.13 meV per atom in nine of ten, but about one magnetic run in fifty ended in another state."}, "notes": ["A learned potential took the relaxation's first steps, and DFT finished it. No distortion of lower symmetry was looked for, except any that an order of spins or orbitals brings, so the crystal may be unstable against one.", "The hull is built from a list of measured and predicted phases of these elements, in the same method. Most of those were relaxed by a learned potential and then loosely by DFT, which in a few left the potential's cell as it was.", "The energies of the metals with a U, and of O₂, F₂ and Cl₂, each have a shift that is fitted to measured formation enthalpies.", "The formation energy is relative to hcp Sc (ferromagnetic in r²SCAN, unlike the real metal; the moments lower that metal by about 40 meV per Sc atom), V's fitted energy and O₂'s fitted energy.", "In our tests on oxides, the gap in r²SCAN with a U missed measured ones by 0.5 eV on average, and was about as often too wide as too narrow.", "r²SCAN+U can choose the wrong magnetic order, or give one to a crystal that really has none."], "caution": "Some of these results are doubtful; see the notes after them.", "values": {"formation_energy_eV_per_atom": -3.185, "energy_above_hull_meV_per_atom": 46, "band_gap_eV": 1.17, "gap_is_direct": false, "least_direct_gap_eV": 1.26, "density_g_per_cm3": 4.37, "volume_Å3_per_atom": 10.94, "magnetic_order": "ferromagnetic", "kind_of_order_is_decided_in_this_method": false, "net_moment_μB_per_formula_unit": 2.0, "dimensions_of_bonding": 3, "is_polar": false, "nearest_neighbours_Å": {"V–O": 2.01, "Sc–O": 2.04}, "neighbours": {"Sc": "6 O (3 at 2.04 and 3 at 2.21 Å) [ScO₆ octahedron, angles 75 to 104°]", "V": "6 O (3 at 2.01 and 3 at 2.07 Å) [VO₆ octahedron, angles 81 to 101°]", "O": "2 V at 2.01 and 2.07 Å and 2 Sc at 2.04 and 2.21 Å"}, "shortest_distances_of_other_pairs_Å": {"Sc–V": 2.93, "V–V": 3.03, "Sc–Sc": 3.09}, "lowest_mixture_of_other_formulas": [{"formula": "Sc2O3", "space_group": "Ia-3", "share_of_atoms": 0.5, "formation_energy_eV_per_atom": -3.946, "structure_is_from": "the Materials Project"}, {"formula": "V2O3", "space_group": "C2/c", "share_of_atoms": 0.5, "formation_energy_eV_per_atom": -2.517, "structure_is_from": "the Materials Project"}], "energy_above_that_mixture_meV_per_atom": 46}, "structure": {"cell": {"a": 5.197, "c": 14.026}, "sites": [["Sc", "6c", 0, 0, 0.1405], ["V", "6c", 0, 0, 0.3491], ["O", "18f", 0.0092, 0.3042, 0.2522]], "relaxed_in": "r²SCAN+U (U = 1 eV on V)", "before_relaxation": {"source": "a calculated one from the Alexandria database", "space_group": "R-3", "cell": {"a": 5.261, "c": 14.222}, "sites": [["Sc", "6c", 0, 0, 0.1404], ["V", "6c", 0, 0, 0.3488], ["O", "18f", 0.0073, 0.3034, 0.2517]]}}, "notes_on_the_results": {"notes": ["Another state ties with parallel spins, which are shown by convention.", "Through its 6 O, Sc shares a face with 1 V, edges with 3 Sc, and corners with 9 V. Through its 6 O, V shares a face with 1 Sc, edges with 3 V, and corners with 9 Sc.", "Another structure of this formula, one from the Materials Project in space group Pnma, lies 11 meV per atom below the crystal. That structure has a formation energy of −3.196 eV per atom and 10.3 Å³ per atom, and is listed with 20 atoms in its primitive cell. On its own mesh of k-points, that structure's gap is 1.2 eV in r²SCAN+U (a full calculation may find another magnetic order, and a gap that differs by about 1 eV).", "The magnetic order is undecided, since the lowest states are too close to rank with confidence.", "The gap depends on the order: in r²SCAN+U and on the same k-points, another state, with opposed spins and no net moment, has a gap that is 0.26 eV wider.", "Occupations of the d shells' natural orbitals, out of 1 for each spin, with U = 1 eV on V: V, majority 0.97 × 2, 0.24 × 2, 0.15 and minority 0.21 × 2, 0.09, 0.07 × 2.", "The electrons with a U may settle in several states, and this is the lowest that a search found in this cell.", "The band gap is indirect, from a point near k = (0.13, 0.5, 0.38) to Γ. Both edges of the gap belong to the majority spin. The least direct gap within one spin lies at Γ. Here k is in the reciprocal axes of the conventional cell."]}, "run_times": {"relaxation_and_ground_state": ["The learned potential PET-OMat, first guess at the structure, which DFT may not use (10 atoms): 10 s on 4 vCPUs (AMD EPYC).", "r²SCAN+U single point, 13 runs: from 6 s (10 atoms, 98 k-points, light settings) to 20 s (10 atoms, 7×7×7 k-mesh, spin-polarised) on 4 vCPUs (AMD EPYC), summing to 2.2 min.", "r²SCAN+U single point, 8 runs (spin-polarised): from 7 s (10 atoms, 8×8×8 k-mesh) to 34 s (40 atoms, 64 k-points, light settings) on 16 vCPUs (AMD EPYC), summing to 2.1 min.", "r²SCAN+U search for the lowest filling of the orbitals, 2 runs (10 atoms, 25 k-points, spin-polarised, light settings): 5 to 21 s each on 4 vCPUs (AMD EPYC).", "r²SCAN+U relaxation, 2 runs (spin-polarised): 7 s (10 atoms, 98 k-points, 6 steps) and 29 s (20 atoms, 48 k-points, 10 steps) on 16 vCPUs (AMD EPYC).", "r²SCAN+U single point with band energies, 2 runs (10 atoms, 8×8×8 k-mesh, spin-polarised): 8 s (bands at 18 k-points) and 13 s (bands at 92 k-points) on 16 vCPUs (AMD EPYC).", "Together these used 59 vCPU-minutes."]}}